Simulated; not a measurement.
{"formula": "Cu2Se3S", "space_group": "Pm", "property": "orbital make-up of the electronic states", "method": {"name": "r²SCAN, with Löwdin's projections of the states", "program": "our DFT code", "known_error": "In our tests on 61 crystals, our DFT code and VASP agreed within 0.05 eV on a centre and 1 point on a share nine times in ten, but another choice of orbitals often changes a share by 10 to 60% of itself, and typically moves a centre by 0.1 eV, or by 0.3 for an early metal's d and 0.7 for a metal's p."}, "notes": ["Our DFT code projects the states on free atoms' orbitals, made orthogonal by Löwdin's method, and our own script averages over energy, so counts and shares are approximate.", "A shell's centre is the mean energy of the middle 80% of its filled states, over all its element's atoms, and its marks are the means around their 10% and 90% points. Its count includes its share of the bonds, so a formally empty shell has one too.", "Energies are from the Fermi level, and states are counted down to −12 eV, or −17 for Se 4p and S 3p. A shell may have gaps between its marks, so its centre is a mean and needn't be a level. Weight in a distant band can pull a mark far out, and the centre too.", "Densities of states are of both spins, and are converged to about 5%, except beside narrow peaks and in dips. Those at the Fermi level are averaged over about 0.1 eV, so beside a steep edge they take in its tail.", "The rest of the states lies in shells that aren't named, such as most elements' outer s, or in no orbital, as between the atoms. Most metals' empty p shells aren't projected on, so their neighbours' counts and shares take in part of that weight.", "These states are calculated without spin–orbit coupling, which would split Se 4p."], "structure": {"cell": {"a": 4.94, "b": 3.724, "c": 6.126, "beta": 89.94}, "sites": [["Cu", "1a", 0, 0, 0], ["Cu", "1b", 0.4728, 0.5, 0.4776], ["Se", "1a", 0.1667, 0, 0.6044], ["Se", "1a", 0.7932, 0, 0.3736], ["Se", "1b", 0.6597, 0.5, 0.8827], ["S", "1b", 0.3018, 0.5, 0.097]], "relaxed_in": "r²SCAN", "starting_structure": "a calculated one from the Open Quantum Materials Database"}, "values": {"filled_shells": {"Cu 3d": {"electrons_per_atom": 9.6, "centre_eV": -2.77, "lower_mark_eV": -4.1, "upper_mark_eV": -1.4}, "Se 4p": {"electrons_per_atom": 4.3, "centre_eV": -3.95, "lower_mark_eV": -7.1, "upper_mark_eV": -0.8}, "S 3p": {"electrons_per_atom": 4.5, "centre_eV": -4.21, "lower_mark_eV": -7.0, "upper_mark_eV": -1.0}}, "states_at_the_fermi_level_per_eV_per_atom": 0.46, "mean_states_per_eV_per_atom_in_ranges_from_the_fermi_level": {"−1.5 to 0 eV": 0.61, "−0.3 to 0 eV": 0.51, "0 to 0.3 eV": 0.43, "0 to 1.5 eV": 0.23}, "shares_at_the_fermi_level_percent": {"Se 4p": 53, "Cu 3d": 28, "S 3p": 15, "the rest": 5}, "states_at_the_fermi_level_per_eV_per_atom_of_its_element": {"Cu 3d": 0.38, "Se 4p": 0.49, "S 3p": 0.41}}, "ground_state": {"method": "r²SCAN", "program": "our DFT code", "energy_above_hull_meV_per_atom": 34, "magnetic_order": "none"}, "notes_on_the_results": {"notes": ["Within 1.5 eV of the Fermi level the density of states, per eV and atom and averaged over about 0.1 eV, is highest (0.78) at −1.30 eV. It stays above half of that from −1.78 to +0.33 eV, which reaches beyond those 1.5 eV. Unaveraged, it is under 0.002, as in a gap or a very light band, from about +1.13 to +1.33 eV."]}, "run_times": {"this_property": ["Our DFT code, r²SCAN single point with density of states (6 atoms, 420 k-points, 2,574-point k-mesh for the density of states): 41 s on 16 vCPUs (AMD EPYC)."]}}